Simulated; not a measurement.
{"formula": "Pt3AgZn6", "space_group": "P2_1/m", "property": "orbital make-up of the electronic states", "method": {"name": "r²SCAN, with Löwdin's projections of the states", "program": "our DFT code", "known_error": "In our tests on 61 crystals, our DFT code and VASP agreed within 0.05 eV on a centre and 1 point on a share nine times in ten, but another choice of orbitals often changes a share by 10 to 60% of itself, and typically moves a centre by 0.1 eV, or by 0.3 for an early metal's d and 0.7 for a metal's p."}, "notes": ["Our DFT code projects the states on free atoms' orbitals, made orthogonal by Löwdin's method, and our own script averages over energy, so counts and shares are approximate.", "A shell's centre is the mean energy of the middle 80% of its filled states, over all its element's atoms, and its marks are the means around their 10% and 90% points. Its count includes its share of the bonds, so a formally empty shell has one too.", "In our tests against measurement (in arXiv:1505.05245 and arXiv:2007.11150), r²SCAN put the d states of Zn and Cd 1.6 to 3.2 eV too high.", "Energies are from the Fermi level, and states are counted down to −12 eV, or −17 for Zn 3d. A shell may have gaps between its marks, so its centre is a mean and needn't be a level. Weight in a distant band can pull a mark far out, and the centre too.", "Densities of states are of both spins, and are converged to about 5%, except beside narrow peaks and in dips. Those at the Fermi level are averaged over about 0.1 eV, so beside a steep edge they take in its tail.", "These states are calculated without spin–orbit coupling, which would split Pt 5d."], "caution": "Some of these results are doubtful; see the notes after them.", "values": {"filled_shells": {"Pt 5d": {"electrons_per_atom": 9.4, "centre_eV": -3.51, "lower_mark_eV": -6.2, "upper_mark_eV": -1.8}, "Ag 4d": {"electrons_per_atom": 9.8, "centre_eV": -5.48, "lower_mark_eV": -7.0, "upper_mark_eV": -3.9}, "Zn 3d": {"electrons_per_atom": 10.0, "centre_eV": -7.71, "lower_mark_eV": -8.3, "upper_mark_eV": -6.9}}, "states_at_the_fermi_level_per_eV_per_atom": 0.29, "mean_states_per_eV_per_atom_in_ranges_from_the_fermi_level": {"−1.5 to 0 eV": 0.32, "−0.3 to 0 eV": 0.29, "0 to 0.3 eV": 0.27, "0 to 1.5 eV": 0.27}, "shares_at_the_fermi_level_percent": {"Pt 5d": 25, "Ag 4d": 2, "Zn 3d": 2, "the rest": 71}, "states_at_the_fermi_level_per_eV_per_atom_of_its_element": {"Pt 5d": 0.24, "Ag 4d": 0.054, "Zn 3d": 0.007}}, "structure": {"cell": {"a": 7.292, "b": 4.456, "c": 9.491, "beta": 110.66}, "sites": [["Pt", "2e", 0.0806, 0.25, 0.2186], ["Pt", "2e", 0.3079, 0.25, 0.028], ["Pt", "2e", 0.6776, 0.25, 0.6309], ["Ag", "2e", 0.8857, 0.25, 0.4276], ["Zn", "2e", 0.0837, 0.25, 0.734], ["Zn", "2e", 0.2927, 0.25, 0.5187], ["Zn", "2e", 0.4842, 0.25, 0.3264], ["Zn", "2e", 0.4929, 0.25, 0.8292], ["Zn", "2e", 0.6958, 0.25, 0.1268], ["Zn", "2e", 0.8936, 0.25, 0.9273]], "relaxed_in": "r²SCAN", "starting_structure": "a guess, made by putting other elements into a known structure and scaling its cell"}, "ground_state": {"method": "r²SCAN", "program": "our DFT code", "energy_above_hull_meV_per_atom": 67, "magnetic_order": "none"}, "notes_on_the_results": {"notes": ["Within 1.5 eV of the Fermi level the density of states, per eV and atom and averaged over about 0.1 eV, is highest (0.42) at the lower end of that range. Within 1.5 eV of the Fermi level it is lowest (0.25) at +1.15 eV.", "The rest of the states lies in shells that aren't named, such as most elements' outer s, or in no orbital, as between the atoms. At the Fermi level it is so large that the named shells are a poor description. Most metals' empty p shells aren't projected on, so their neighbours' counts and shares take in part of that weight."]}, "run_times": {"this_property": ["Our DFT code, r²SCAN single point with density of states (20 atoms, 160 k-points, 1,200-point k-mesh for the density of states): 1.7 min on 16 vCPUs (Intel Xeon)."]}}